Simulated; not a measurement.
{"formula": "K2AuO2", "space_group": "I4/mmm", "property": "relaxed structure and formation energy", "method": {"name": "r²SCAN", "program": "our DFT code", "known_error": "On oxides and halides in our tests, it missed measured formation enthalpies by 0.07 eV per atom and volumes by 1% on average. Its competing phases and elements may have used any of our builds. Put on one zero, their energies agreed within 0.13 meV per atom in nine of ten, but about one magnetic run in fifty ended in another state."}, "notes": ["A learned potential took the relaxation's first steps, and DFT finished it. No distortion of lower symmetry was looked for, except any that an order of spins or orbitals brings, so the crystal may be unstable against one.", "The values with spin–orbit coupling rest on a further run, with no atom moved and the spins started along c. All the others leave it out. In our tests on six compounds, our DFT code and VASP differed by 0.01 eV per atom on average in the coupling's effect on the formation energy.", "The hull is built from a list of measured and predicted phases of these elements, in the same method. Most of those were relaxed by a learned potential and then loosely by DFT, which in a few left the potential's cell as it was.", "In our tests the cohesive energies of 22 transition metals missed by 0.4 eV per atom on average, and a compound carries its elements' errors in proportion.", "The formation energy is relative to bcc K, fcc Au and O₂ molecules.", "Our list of phases has no other structure of this formula, so none was compared.", "Its gap is called direct or indirect in the zone of the magnetic cell, which is twice as large as the crystal's primitive cell and folds its bands.", "Where the moments lie on non-metals, the gap in r²SCAN can be far narrower than a hybrid functional's.", "r²SCAN can choose the wrong magnetic order, or give one to a crystal that really has none."], "caution": "Some of these results are doubtful; see the notes after them.", "values": {"formation_energy_eV_per_atom": -1.064, "energy_above_hull_meV_per_atom": 36, "cohesive_energy_eV_per_atom": 3.22, "band_gap_eV": 0.21, "gap_is_direct": false, "least_direct_gap_eV": 0.44, "density_g_per_cm3": 4.91, "volume_Å3_per_atom": 20.76, "magnetic_order": "antiferromagnetic", "kind_of_order_is_decided_in_this_method": true, "net_moment_μB_per_formula_unit": 0.0, "formation_energy_with_spin_orbit_eV_per_atom": -1.077, "band_gap_with_spin_orbit_eV": 0.2, "dimensions_of_bonding": 3, "is_polar": false, "nearest_neighbours_Å": {"Au–O": 1.92, "K–O": 2.68}, "neighbours": {"K": "5 O (1 at 2.68 and 4 at 2.79 Å) [KO₅ square pyramid]", "Au": "2 O at 1.92 Å (180° apart)", "O": "1 Au at 1.92 Å and 5 K (1 at 2.68 and 4 at 2.79 Å)"}, "shortest_distances_of_other_pairs_Å": {"K–Au": 3.49, "K–K": 3.73, "Au–Au": 3.93}, "lowest_mixture_of_other_formulas": [{"formula": "K3AuO3", "space_group": "P2_1/c", "share_of_atoms": 0.7, "formation_energy_eV_per_atom": -1.16, "structure_is_by_analogy": true}, {"formula": "KAuO", "space_group": "I4/mmm", "share_of_atoms": 0.3, "formation_energy_eV_per_atom": -0.96, "structure_is_by_analogy": true}], "energy_above_that_mixture_meV_per_atom": 36}, "structure": {"cell": {"a": 3.931, "c": 13.433}, "sites": [["K", "4e", 0, 0, 0.3426], ["Au", "2a", 0, 0, 0], ["O", "4e", 0, 0, 0.1428]], "relaxed_in": "r²SCAN", "before_relaxation": {"source": "a calculated one, made by putting other elements into a structure from the Materials Project or the Crystallography Open Database and relaxing it with the learned potential PET-OMat", "space_group": "I4/mmm", "cell": {"a": 3.988, "c": 13.654}, "sites": [["K", "4e", 0, 0, 0.3421], ["Au", "2a", 0, 0, 0], ["O", "4e", 0, 0, 0.1419]]}}, "notes_on_the_results": {"notes": ["The relaxed crystal is itself among the listed phases, one from Alexandria.", "The starting structure's symmetry leaves electrons in a partly filled degenerate level, so strains that split it were tried too, and led to this state.", "A distortion to a lower symmetry strains the crystal by up to 2.4%, which is averaged out in the structure that is given.", "Spin–orbit coupling changes the gap by at most a third, and on average narrows the direct gaps by under a third of the least one, so the bands are taken not to be inverted by it."]}, "run_times": {"relaxation_and_ground_state": ["Our DFT code, r²SCAN single point, 19 runs: from 4 s (5 atoms, 100 k-points, spin-polarised) to 49 s (5 atoms, 936 k-points, spin-polarised) on 4 vCPUs, summing to 5.5 min.", "Our DFT code, r²SCAN single point, 6 runs (10 atoms, spin-polarised, light settings): from 6 s (200 k-points) to 19 s (288 k-points) on 16 vCPUs, summing to 75 s.", "Our DFT code, r²SCAN relaxation, 3 runs (5 atoms, spin-polarised): from 7 s (392 k-points, 6 steps) to 26 s (972 k-points, 2 steps) on 16 vCPUs, summing to 41 s.", "Our DFT code, r²SCAN relaxation, 2 runs (10 atoms, spin-polarised): 33 s (96 k-points, 5 steps) and 48 s (108 k-points, 6 steps) on 4 vCPUs.", "Our DFT code, r²SCAN single point with band energies, 3 runs (10 atoms, spin-polarised): from 22 s (200 k-points, bands at 38 k-points) to 42 s (200 k-points, bands at 199 k-points) on 4 vCPUs, summing to 87 s.", "Our DFT code, r²SCAN+SOC single point with band energies (10 atoms, 60 k-points, bands at 12 k-points): 65 s on 4 vCPUs (AMD EPYC).", "Our DFT code, r²SCAN+SOC single point with band energies (10 atoms, 60 k-points, with a search for the band edges over many further k-points): 16 s on 16 vCPUs (AMD EPYC).", "Together these used 73 vCPU-minutes."]}}